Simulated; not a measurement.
{"formula": "Bi6Zn2Ru8O27", "space_group": "C2", "property": "magnetic ground state among collinear orders", "method": {"name": "r²SCAN", "program": "dft", "known_error": "On oxides and halides that come out as metals without a U in our tests, it told rightly whether a magnet has a net moment or is an antiferromagnet in 25 of 44, and gave moments to 32 of 38 that have no magnetic order. Its competing phases and elements may have used any of our builds. Put on one zero, their energies agreed within 0.13 meV per atom in nine of ten, but about one magnetic run in fifty ended in another state."}, "notes": ["The moments are spins alone, and a site's is that within a sphere whose radius is about 0.4 of its atom's shortest bond. That holds only a third to three quarters of a 4d or 5d ion's spin.", "A label such as Ru1 counts that element's sites, in the structure's order.", "The values with spin–orbit coupling rest on a further run, with no atom moved and the spins started along c. All the others leave it out.", "The polarisation is averaged over about 0.1 eV, and is negative since it favours the spin of the negative moments.", "Without a U, r²SCAN can turn an insulating oxide or halide with moments into a metal.", "The magnetic orders were compared without spin–orbit coupling, which is strong on Ru, and can change which is lowest.", "r²SCAN can give a metal moments that are too large, or that the real one lacks, and can choose the wrong order."], "caution": "Some of these results are doubtful; see the notes after them.", "values": {"magnetic_order": "ferrimagnetic", "kind_of_order_is_decided_in_this_method": true, "net_moment_μB_per_formula_unit": 0.04, "magnetisation_T": 0.001, "site_moments_μB": {"Ru1": -0.89, "Ru2": 0.94, "Ru3": 0.94, "Ru4": -0.99, "O2": -0.23, "O3": 0.14, "O4": 0.15, "O8": 0.03, "O9": -0.04, "O12": -0.09, "O15": 0.08, "O16": 0.04}, "spin_polarisation_at_fermi_level_percent": -55, "with_spin_orbit": {"sizes_of_spin_moments_μB": {"Ru": {"from": 0.85, "to": 0.95}, "O": {"from": 0.0, "to": 0.22}}, "net_spin_moment_μB_per_formula_unit": 0.16}, "without_it_on_the_same_k_points": {"sizes_of_spin_moments_μB": {"Ru": {"from": 0.88, "to": 0.99}, "O": {"from": 0.0, "to": 0.23}}, "net_spin_moment_μB_per_formula_unit": 0.06}, "list_of_orders": [{"order": "the ground state's order (spins opposed in all of the Ru3–Ru4 pairs at 3.58 Å, all of the Ru1–Ru3 pairs at 3.58 Å, all of the Ru1–Ru2 pairs at 3.58 Å and all of the Ru2–Ru4 pairs at 3.61 Å)", "energy_meV_per_magnetic_atom": -7.1}, {"order": "spins opposed in all of the Ru3–Ru4 pairs at 3.58 Å, half of the Ru1–Ru3 pairs at 3.58 Å, all of the Ru1–Ru2 pairs at 3.58 Å and all of the Ru2–Ru4 pairs at 3.61 Å", "energy_meV_per_magnetic_atom": -2.3}, {"order": "spins opposed in none of the Ru3–Ru4 pairs at 3.58 Å, all of the Ru1–Ru3 pairs at 3.58 Å, none of the Ru1–Ru2 pairs at 3.58 Å and all of the Ru2–Ru4 pairs at 3.61 Å", "energy_meV_per_magnetic_atom": 0}]}, "structure": {"cell": {"a": 10.271, "b": 10.166, "c": 10.261, "beta": 90.21}, "sites": [["Bi", "4c", 0.1292, 0.0015, 0.8751], ["Bi", "4c", 0.1441, 0.5, 0.3993], ["Bi", "4c", 0.1297, 0.2455, 0.1409], ["Zn", "4c", 0.0823, 0.7747, 0.6513], ["Ru", "4c", 0.1241, 0.502, 0.8723], ["Ru", "4c", 0.1214, 0.2481, 0.6299], ["Ru", "4c", 0.1258, 0.7482, 0.1228], ["Ru", "4c", 0.1258, -0.0055, 0.3715], ["O", "2a", 0, 0.1281, 0], ["O", "2a", 0, 0.4407, 0], ["O", "2a", 0, 0.8267, 0], ["O", "2b", 0, 0.3194, 0.5], ["O", "2b", 0, 0.8765, 0.5], ["O", "4c", 0.0006, 0.1206, 0.711], ["O", "4c", -0.0125, 0.6392, 0.2123], ["O", "4c", 0.045, 0.3707, 0.7529], ["O", "4c", 0.0508, 0.8792, 0.2426], ["O", "4c", 0.1884, 0.1088, 0.514], ["O", "4c", 0.2053, 0.6242, 0.9976], ["O", "4c", 0.241, 0.0795, 0.2494], ["O", "4c", 0.2372, 0.3815, 0.5571], ["O", "4c", 0.2402, 0.8699, 0.7135], ["O", "4c", 0.2494, 0.662, 0.248], ["O", "4c", 0.2471, 0.3722, 0.9472]], "relaxed_in": "r²SCAN", "starting_structure": "a calculated one from the Materials Project"}, "ground_state": {"method": "r²SCAN", "program": "dft", "energy_above_hull_meV_per_atom": 44}, "notes_on_the_results": {"notes": ["By their coarse meshes of k-points, the list's energies can be several meV off.", "Spins are opposed in all of the Ru3–Ru4 pairs at 3.58 Å and in all of the Ru1–Ru2 pairs at 3.58 Å. The pairs that O bridges at over 140° are Ru–O–Ru at 3.66 Å (142°), all parallel.", "This is the lowest state found from 56 collinear starts. The list's distances and energies, per Ru, are from rougher runs with fewer k-points, on the structure relaxed from parallel spins. With the two compared states relaxed and with the full k-points, this state lies 12.9 meV per Ru below the state that parallel spins led to. Some spins of a parallel start turned over by themselves, so there is no relaxed parallel state to compare with. The list leaves out further states, from +0.1 up.", "The spin of the positive moments has a gap of 0.11 eV, with the Fermi level within 0.05 eV of its upper edge.", "Spin–orbit coupling takes the ground state's density of states at the Fermi level from 0.13 to 0.16 per eV per atom."]}}